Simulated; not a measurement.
{"formula": "Ba6SrZr(BO3)6", "space_group": "R-3", "property": "point defect", "of": {"defect": "La on Ba's site"}, "method": {"name": "DD-RSH-CAM supercell at one k-point, with the atoms held where r²SCAN left them after a search in PBEsol, and corrected for its size", "program": "VASP 6.6.1, with our DFT code for the band gap and the permittivities, and pydefect 0.10.1 for the correction", "known_error": "Seventeen donors' levels were 0.19 eV from measured ones on average, but the six deeper than 0.1 eV were 0.4 off and the worst 1.7."}, "notes": ["Charges from +1 to −3 were calculated, in a supercell of 64 atoms whose images lie 9.9 Å apart. There, at one mean-value k-point, away from Γ, VASP relaxed 19 defect structures with PBEsol, and then, with r²SCAN, the best at each charge that the defect held. A relaxation stops, often at its first step in the second functional, once it is predicted to gain under 4 meV more in the first or 8 meV in the second, and that gain is counted. One that runs out of steps may have up to 50 meV left. The size correction (after Kumagai and Oba) uses a static permittivity of 11.6 to 12.1 by axis.", "VASP then ran DD-RSH-CAM on five of the defect's structures and on the perfect cell, with the atoms held. Those are the states that were stable in r²SCAN or might become so, with any other spin that lay lowest in PBEsol but that neither of the two could hold, and the hybrid hasn't tested any other charge. The valence-band top is the perfect cell's highest level, moved by r²SCAN's step from its k-point to the true top, and the gap of 8.0 eV is DD-RSH-CAM's by our DFT code. DD-RSH-CAM's share of exact exchange falls from 100% at short range to 32% at long range, which is the inverse of the crystal's electronic permittivity, and is half way between at 0.3 Å. Where a band edge is made of d levels whose shell isn't full, DD-RSH-CAM's gap can be far too wide: by 1 to 3 eV in the monoxides from MnO to NiO (Liu et al., 2020, J. Phys.: Condens. Matter 32, 015502). In our tests it is 0.7 eV too wide in TiO₂, whose shell is empty, and in LiCoO₂, whose cobalt has no moment, it is 6.5 eV where HSE06 gives 4.2.", "Where La has a partly filled d or f shell, its levels are less sure, since its structures and spins come from semilocal functionals, and a hybrid too can misplace such a shell.", "This La has its usual valence at a charge of +1, so at −2 the last electrons may be trapped on the host's atoms beside it. Only the nearest neighbours are listed, so longer bonds may be left out.", "The remaining notes are on the crystal's structure and ground state.", "The gap in r²SCAN is typically 20 to 30% too narrow, by our tests."], "caution": "Some of these results are doubtful; see the notes after them.", "structure": {"cell": {"a": 12.982, "c": 9.627}, "sites": [["Ba", "18f", 0.0371, 0.4678, 0.3092], ["Sr", "3a", 0, 0, 0], ["Zr", "3b", 0, 0, 0.5], ["B", "18f", 0.0596, 0.1925, 0.2433], ["O", "18f", 0.0092, 0.2575, 0.1995], ["O", "18f", 0.0377, 0.8692, 0.1605], ["O", "18f", 0.0423, 0.1517, 0.3822]], "relaxed_in": "r²SCAN", "starting_structure": "a calculated one from the Materials Cloud three-dimensional crystals database, as copied in the data set Massive Atomic Diversity"}, "values": {"host_band_gap_eV": 7.97, "stable_charges": null, "transition_levels": [{"charges": "+1/0", "above_valence_band_eV": 6.35, "below_conduction_band_eV": 1.61}, {"charges": "0/-2", "above_valence_band_eV": null, "below_conduction_band_eV": null}]}, "ground_state": {"method": "r²SCAN", "program": "our DFT code", "energy_above_hull_meV_per_atom": 0, "magnetic_order": "none"}, "notes_on_the_results": {"notes": ["The study in r²SCAN has these doubts. The closed shell at a charge of −1 came out unstable beside a stable open one, from whose structure it wasn't started. So a lower form or spin of it may have been missed, and its energy and levels aren't settled. The hybrid ran only on its structures, so a level beside a charge of −1 isn't settled here either.", "As the Fermi level rises through the gap, the defect's charge seems to go from +1 to 0, then −2. (+1/0) lies 6.35 eV above the valence-band top and 1.61 eV below the conduction-band bottom. (0/−2) isn't settled, and came out 7.31 eV above the valence-band top and 0.66 eV below the conduction-band bottom. It takes more than one electron at once (negative U), and there the charge −1 lies 0.40 eV higher.", "Counting from the valence-band top, the study from r²SCAN's energies, in HSE06's gap of 5.9 eV, has (+1/0) at 4.94 eV; (0/−2) at 5.67 eV. That puts (+1/0) 0.94 eV and (0/−2) 0.21 eV below HSE06's conduction-band bottom. Not all of that study's levels are settled.", "At a charge of +1, it has 9 O at 2.42 to 3.14 Å and 2 B at 2.95 to 3.10 Å, where Ba had 9 O at 2.62 to 3.06 Å and 2 B at 3.13 Å. At a charge of 0, with one unpaired electron and 89% of the atoms' spin on one Zr, it has 9 O at 2.44 to 3.14 Å and 2 B at 2.92 to 3.09 Å, where Ba had 9 O at 2.62 to 3.06 Å and 2 B at 3.13 Å. At a charge of −2, with one unpaired electron and 88% of the atoms' spin on one Zr, it has 8 O at 2.42 to 2.97 Å and 2 B at 2.84 to 3.12 Å, where Ba had 9 O at 2.62 to 3.06 Å and 2 B at 3.13 Å (of which 1 B is now 3.34 Å away and 1 O is now 3.60 Å away), and lies 0.4 Å off the site.", "At a charge of −3, DD-RSH-CAM leaves a force of 0.9 eV/Å, net of any in the perfect cell, on an atom of a localised state that misses being stable by 0.25 eV, so that state might gain up to some tenths of an eV by relaxing."]}, "run_times": {"this_property": ["Our DFT code, r²SCAN DFPT permittivity and Born charges with their ground state (32 atoms, 3×3×3 k-mesh, further k-points of its own for the field's response): 21 s on 16 vCPUs (AMD EPYC).", "Our DFT code, RPA@r²SCAN dielectric matrix at one q-point with its ground state (32 atoms, 1 k-point, 1,954 empty bands, 150 eV screening cutoff): 53 s on 16 vCPUs (AMD EPYC).", "Our DFT code, DD-RSH-CAM single point (32 atoms, 3×3×3 k-mesh): 2.3 min on 16 vCPUs (AMD EPYC).", "Our DFT code, DD-RSH-CAM's screened stand-in single point with band energies (32 atoms, 3×3×3 k-mesh, bands at 2 k-points): 3.4 min on 16 vCPUs (AMD EPYC).", "Our DFT code, r²SCAN single point (32 atoms, 3×3×3 k-mesh): 8 s on 4 vCPUs (AMD EPYC).", "Our DFT code, HSE06 single point with band energies (32 atoms, 3×3×3 k-mesh, bands at 2 k-points): 2.4 min on 16 vCPUs (AMD EPYC).", "Our DFT code, r²SCAN single point with band energies (32 atoms, 54 k-points, bands at 4 k-points): 21 s on 4 vCPUs (Intel Xeon 6975P-C).", "Our DFT code, r²SCAN DFPT Γ-point phonons, permittivity and Born charges with their ground state (32 atoms, 3×3×3 k-mesh, further k-points of its own for the field's response): 65 s on 16 vCPUs (AMD EPYC).", "pydefect, finite-size charge corrections, 25 runs: 2 to 3 s each on 4 vCPUs, summing to 60 s.", "Its runs, timed or not, include those on the perfect crystal, and the semilocal search for the defect's structures."]}}